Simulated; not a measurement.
{"formula": "NiAuIn2", "space_group": "Imm2", "property": "orbital make-up of the electronic states", "method": {"name": "r²SCAN, with Löwdin's projections of the states", "program": "our DFT code", "known_error": "In our tests on 61 crystals, our DFT code and VASP agreed within 0.05 eV on a centre and 1 point on a share nine times in ten, but another choice of orbitals often changes a share by 10 to 60% of itself, and typically moves a centre by 0.1 eV, or by 0.3 for an early metal's d and 0.7 for a metal's p."}, "notes": ["Our DFT code projects the states on free atoms' orbitals, made orthogonal by Löwdin's method, and our own script averages over energy, so counts and shares are approximate.", "A shell's centre is the mean energy of the middle 80% of its filled states, over all its element's atoms, and its marks are the means around their 10% and 90% points. Its count includes its share of the bonds, so a formally empty shell has one too.", "Energies are from the Fermi level, and states are counted down to −12 eV, or −17 for In 5s and In 5p. A shell may have gaps between its marks, so its centre is a mean and needn't be a level. Weight in a distant band can pull a mark far out, and the centre too.", "Densities of states are of both spins, and are converged to about 5%, except beside narrow peaks and in dips. Those at the Fermi level are averaged over about 0.1 eV, so beside a steep edge they take in its tail.", "The rest of the states lies in shells that aren't named, such as most elements' outer s, or in no orbital, as between the atoms. Most metals' empty p shells aren't projected on, so their neighbours' counts and shares take in part of that weight.", "These states are calculated without spin–orbit coupling, which would split Au 5d and In 5p."], "structure": {"cell": {"a": 2.942, "b": 4.282, "c": 11.853}, "sites": [["Ni", "2a", 0, 0, 0], ["Au", "2b", 0, 0.5, 0.3045], ["In", "2a", 0, 0, 0.4773], ["In", "2b", 0, 0.5, 0.6881]], "relaxed_in": "r²SCAN", "starting_structure": "a calculated one from the Alexandria database"}, "values": {"filled_shells": {"Ni 3d": {"electrons_per_atom": 9.0, "centre_eV": -1.75, "lower_mark_eV": -3.1, "upper_mark_eV": -0.9}, "Au 5d": {"electrons_per_atom": 9.6, "centre_eV": -4.81, "lower_mark_eV": -6.0, "upper_mark_eV": -3.2}, "In 5s": {"electrons_per_atom": 1.2, "centre_eV": -5.98, "lower_mark_eV": -9.1, "upper_mark_eV": -2.0}, "In 5p": {"electrons_per_atom": 2.2, "centre_eV": -3.8, "lower_mark_eV": -7.8, "upper_mark_eV": -0.7}}, "states_at_the_fermi_level_per_eV_per_atom": 0.42, "mean_states_per_eV_per_atom_in_ranges_from_the_fermi_level": {"−1.5 to 0 eV": 0.78, "−0.3 to 0 eV": 0.45, "0 to 0.3 eV": 0.37, "0 to 1.5 eV": 0.33}, "shares_at_the_fermi_level_percent": {"In 5p": 42, "Ni 3d": 34, "In 5s": 9, "Au 5d": 5, "the rest": 11}, "states_at_the_fermi_level_per_eV_per_atom_of_its_element": {"Ni 3d": 0.57, "Au 5d": 0.078, "In 5s": 0.076, "In 5p": 0.35}}, "ground_state": {"method": "r²SCAN", "program": "our DFT code", "energy_above_hull_meV_per_atom": 88, "magnetic_order": "none"}, "notes_on_the_results": {"notes": ["Within 1.5 eV of the Fermi level the density of states, per eV and atom and averaged over about 0.1 eV, is highest (1.67) at −1.35 eV. It stays above half of that from −2.43 to −1.02 eV, which reaches beyond those 1.5 eV. Within 1.5 eV of the Fermi level it is lowest (0.27) at +0.85 eV."]}, "run_times": {"this_property": ["Our DFT code, r²SCAN single point with density of states (4 atoms, 12×12×12 k-mesh, 23×23×23 k-mesh for the density of states): 38 s on 16 vCPUs (AMD EPYC)."]}}